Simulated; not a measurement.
{"formula": "LiCdSBr", "space_group": "P3m1", "property": "orbital make-up of the electronic states", "method": {"name": "r²SCAN+rVV10, with Löwdin's projections of the states", "program": "our DFT code", "known_error": "In our tests on 61 crystals, our DFT code and VASP agreed within 0.05 eV on a centre and 1 point on a share nine times in ten, but another choice of orbitals often changes a share by 10 to 60% of itself, and typically moves a centre by 0.1 eV, or by 0.3 for an early metal's d and 0.7 for a metal's p."}, "notes": ["Our DFT code projects the states on free atoms' orbitals, made orthogonal by Löwdin's method, and our own script averages over energy, so counts and shares are approximate.", "A shell's centre is the mean energy of the middle 80% of its filled states, over all its element's atoms, and its marks are the means around their 10% and 90% points. Its count includes its share of the bonds, so a formally empty shell has one too.", "In our tests against measurement (in arXiv:1505.05245 and arXiv:2007.11150), r²SCAN put the d states of Zn and Cd 1.6 to 3.2 eV too high.", "Energies are from the valence-band top, and states are counted down to −17 eV. A shell may have gaps between its marks, so its centre is a mean and needn't be a level. Weight in a distant band can pull a mark far out, and the centre too.", "The shares of the highest filled and the lowest empty state are means over any states that are degenerate with them. Those within 0.3 eV can differ, since a flatter band nearby can outweigh that state.", "These states are calculated without spin–orbit coupling, which would split Br 4p.", "The remaining notes are on the crystal's structure and ground state.", "The gap in r²SCAN+rVV10 is typically 20 to 30% too narrow, by our tests."], "caution": "Some of these results are doubtful; see the notes after them.", "structure": {"cell": {"a": 4.164, "c": 6.669}, "sites": [["Li", "1a", 0, 0, 0], ["Cd", "1b", "1/3", "2/3", 0.4567], ["S", "1a", 0, 0, 0.3583], ["Br", "1b", "1/3", "2/3", 0.8738]], "relaxed_in": "r²SCAN+rVV10", "starting_structure": "a calculated one from the Alexandria database"}, "values": {"filled_shells": {"Cd 4d": {"electrons_per_atom": 10.0, "centre_eV": -7.4, "lower_mark_eV": -7.7, "upper_mark_eV": -6.9}, "S 3p": {"electrons_per_atom": 5.3, "centre_eV": -1.57, "lower_mark_eV": -4.3, "upper_mark_eV": -0.6}, "Br 4p": {"electrons_per_atom": 5.7, "centre_eV": -2.52, "lower_mark_eV": -3.4, "upper_mark_eV": -1.6}}, "shares_within_0.3_eV_of_the_valence_band_top_percent": {"S 3p": 88, "Cd 4d": 7, "Br 4p": 2, "the rest": 3}, "shares_within_0.3_eV_of_the_conduction_band_bottom_percent": {"S 3p": 9, "Br 4p": 2, "the rest": 89}, "shares_of_the_highest_filled_state_percent": {"S 3p": 88, "Cd 4d": 8, "Br 4p": 2, "the rest": 2}, "shares_of_the_lowest_empty_state_percent": {"S 3p": 5, "Br 4p": 1, "the rest": 94}}, "ground_state": {"method": "r²SCAN+rVV10", "program": "our DFT code", "energy_above_hull_meV_per_atom": 54, "magnetic_order": "none"}, "notes_on_the_results": {"notes": ["The rest of the states lies in shells that aren't named, such as most elements' outer s, or in no orbital, as between the atoms. At the conduction-band bottom it is so large that the named shells are a poor description. Most metals' empty p shells aren't projected on, so their neighbours' counts and shares take in part of that weight."]}, "run_times": {"this_property": ["Our DFT code, r²SCAN+rVV10 single point with density of states (4 atoms, 196 k-points, 2,025-point k-mesh for the density of states): 35 s on 4 vCPUs (Intel Xeon)."]}}